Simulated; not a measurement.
{"series": "N, at the vacancy that O135 leaves in a stack of amorphous Al₂O₃ on amorphous InGa₃Zn₂O₈, and in stacks made from the same glass, by the channel's share of In among In and Ga", "what_changes": "the channel's share of In among In and Ga, and with it the glass's own bonds and built-in field, as it rearranged when its cations were replaced. So a change between members is partly an accident of this small cell, and needn't have the sign of the mean over a film", "about": "These values are gathered from the members' own records, and the series may have further members that aren't given here. A pair of members is compared in the methods that have both. The methods disagree on it if two put it in opposite orders, each by more than any stated margin, and it's otherwise too close to tell if one is within that margin. Signs are counted likewise. A percentage is null where the mean size is within the margin. Agreement between methods doesn't show that they're right.", "quantities": [{"quantity": "the binding energy against the free atoms or radicals, in eV, with the Fermi level at mid-gap in the material that each member names", "methods_and_checks": [{"for": ["25%: a vacancy of O, with amorphous InGa₃Zn₂O₈", "75%: a vacancy of O, with amorphous In₃GaZn₂O₈"], "about": "Plane-wave PAW DFT, with waves that fade out about a cutoff of 510 eV and end at 561, the one k-point (¼, ¼, ¼) and 0.01 eV of Gaussian smearing. The meta-GGA r²SCAN and the screened hybrid HSE06 each relaxed all the atoms, at a fixed lattice. The learned potential PET-MAD proposed the forms. Each defect is in its lowest held charge, and a group such as OH is whole unless a note says otherwise. A layer's band edges are calculated apart, in the same functional on a k-mesh, and lined up by the potential at its inner atoms. They are the bulk material's, and lack a thin layer's confinement, though a monolayer's are those of the lone sheet. A crystal's have r²SCAN's shift from spin–orbit coupling, which nothing else has, and a glass's lie in the tails of its bands. Against 10 measured activation energies of H₂'s reaction with dangling bonds and of the H's loss, with zero-point terms, HSE06 was 0.35 eV off on average (16% of their size). That missed our marks, but beat predicting no change between like cases. The others' mean misses were: HISS 0.36 eV (17%), r²SCAN 0.39 eV (18%). At the Si and Ge of a channel, its barriers counted from H₂ in the gas were on average 0.33 eV too low (21%), and its energies to free an H atom 0.48 eV too high (18%). Some of the measured barriers count from H₂ dissolved in the oxide, which could move that first error by 0.1 eV (6%) either way. Those are all in Si, SiGe, SiC or SiO₂, and no other material's, passivant's or step's energy was checked. r²SCAN's anharmonic X–H stretches were on average 2.6% from 12 measured ones, some of them on free surfaces. That failed our check, as it did no better between like cases than predicting no change. Against 10 measured levels of dangling bonds at Si and SiC under SiO₂, HSE06 was 0.58 eV off on average (28% of the gap). That failed our check, as it did no better between like cases than predicting no change. On Si its +1/0 levels were on average 0.31 eV too low (28%), and its 0/−1 levels 0.13 eV too high (12%). On SiC those of a C adatom over a second-layer C, which may not be the measured centre, were 2.01 eV too high (62%). Against 46 measured levels of main-group defects in bulk crystals, placed in the middle of such stacks' channels, HSE06 gave a value for 43, and was 0.13 eV off on average (7% of the gap). That missed our marks, but beat predicting no change between like cases. Against 24 measured levels of transition metals placed likewise, HSE06 was 0.18 eV off on average (13% of the gap). That passed our check. Against 9 measured levels in insulators, which are less surely assigned, HSE06 gave a value for 7, and was 0.54 eV off on average (8% of the insulator's calculated gap), mostly too low. That missed our marks, but beat predicting no change between like cases. Against 36 measured valence offsets at insulators, HSE06 was 0.73 eV off on average (36% of their size), mostly too low. That missed our marks, but beat predicting no change between like cases. HSE06's isotropic hyperfine couplings were a median of 22% from 9 measured ones. That missed our marks, but beat predicting no change between like cases."}, {"for": ["50%: a vacancy of O, with amorphous InGaZnO₄"], "about": "Plane-wave PAW DFT, with waves that fade out about a cutoff of 510 eV and end at 561, the one k-point (¼, ¼, ¼) and 0.01 eV of Gaussian smearing. The meta-GGA r²SCAN and the screened hybrid HSE06 each relaxed all the atoms, at a fixed lattice. The learned potential PET-MAD proposed the forms. Each defect is in its lowest held charge, and a group such as OH is whole unless a note says otherwise. A layer's band edges are calculated apart, in the same functional on a k-mesh, and lined up by the potential at its inner atoms. They are the bulk material's, and lack a thin layer's confinement, though a monolayer's are those of the lone sheet. A crystal's have r²SCAN's shift from spin–orbit coupling, which nothing else has, and a glass's lie in the tails of its bands. Against 10 measured activation energies of H₂'s reaction with dangling bonds and of the H's loss, with zero-point terms, HSE06 was 0.35 eV off on average (16% of their size). That missed our marks, but beat predicting no change between like cases. The others' mean misses were: HISS 0.36 eV (17%), r²SCAN 0.39 eV (18%). At the Si and Ge of a channel, its barriers counted from H₂ in the gas were on average 0.33 eV too low (21%), and its energies to free an H atom 0.48 eV too high (18%). Some of the measured barriers count from H₂ dissolved in the oxide, which could move that first error by 0.1 eV (6%) either way. Those are all in Si, SiGe, SiC or SiO₂, and no other material's, passivant's or step's energy was checked. r²SCAN's anharmonic X–H stretches were on average 2.6% from 12 measured ones, some of them on free surfaces. That failed our check, as it did no better between like cases than predicting no change. Against 10 measured levels of dangling bonds at Si and SiC under SiO₂, HSE06 was 0.58 eV off on average (28% of the gap). That failed our check, as it did no better between like cases than predicting no change. On Si its +1/0 levels were on average 0.31 eV too low (28%), and its 0/−1 levels 0.13 eV too high (12%). On SiC those of a C adatom over a second-layer C, which may not be the measured centre, were 2.01 eV too high (62%). Against 46 measured levels of main-group defects in bulk crystals, placed in the middle of such stacks' channels, HSE06 gave a value for 43, and was 0.13 eV off on average (7% of the gap). That missed our marks, but beat predicting no change between like cases. Against 24 measured levels of transition metals placed likewise, HSE06 was 0.18 eV off on average (13% of the gap). That passed our check. Against 9 measured levels in insulators, which are less surely assigned, HSE06 gave a value for 7, and was 0.54 eV off on average (8% of the insulator's calculated gap), mostly too low. That missed our marks, but beat predicting no change between like cases. Against 36 measured valence offsets at insulators, HSE06 was 0.73 eV off on average (36% of their size), mostly too low. That missed our marks, but beat predicting no change between like cases. HSE06's isotropic hyperfine couplings were a median of 22% from 9 measured ones. That missed our marks, but beat predicting no change between like cases. For amorphous Al₂O₃ on amorphous InGaZnO₄, the HSE06 barrier for holes from amorphous InGaZnO₄ into amorphous Al₂O₃, as a mean over its interfaces, is 1.21 eV (127%) under one laboratory's measurement, and has the opposite sign, so which side's band edge is the higher is probably wrong here."}], "members": [{"member": "25%: a vacancy of O, with amorphous InGa₃Zn₂O₈", "note": "At mid-gap HSE06 has the charge +2 when bare, and +5 with the passivant. In HSE06's charge +5 the passivant has left the vacancy's neighbours, and bonds only to O109 and O208. That charge's energies and levels are those of the open vacancy with the passivant beside it. In HSE06's charge +4 the passivant has left the vacancy's neighbours, and bonds only to O208 and O256. That charge's energies and levels are those of the open vacancy with the passivant beside it. With the passivant: In HSE06 the search found a lower electronic state for charge +3, whose energy is given without a relaxation of its own. With the passivant: In HSE06 these atoms have left their sites in the clean stack, by up to 2.8 Å: in charge +5 and +4, O208 and O236; in charge +3, Ga32, O236 and O256; in charge +2, O256. The energies and levels of such a charge include that rearrangement. With the passivant: In charge +3 the atoms ended in different forms in HSE06 and r²SCAN, so part of their difference is one of structure. With the passivant: In HSE06's charge +5, +4 and +3 the stack has rebonded well beyond the defect, and an atom over 5 Å away has moved by over 1 Å. Its energy and levels include that rearrangement. With the passivant: In HSE06 the far atoms' potential fits the model of charge +5 poorly, so its correction is less sure.", "r²SCAN": 2.13}, {"member": "50%: a vacancy of O, with amorphous InGaZnO₄", "note": "At mid-gap HSE06 has the charge +2 when bare, and +1 with the passivant. In HSE06's charge +5 the passivant has left the vacancy's neighbours, and bonds only to O257 and O256. That charge's energies and levels are those of the open vacancy with the passivant beside it. In HSE06's charge +4 the passivant has left the vacancy's neighbours, and bonds only to O257 and O256. That charge's energies and levels are those of the open vacancy with the passivant beside it. With the passivant: In HSE06 these atoms have left their sites in the clean stack, by up to 1.9 Å: in charge +5 and +4, O236; in charge +3 and +2, N271. The energies and levels of such a charge include that rearrangement. With the passivant: In HSE06's charge +5 and +4 the stack has rebonded well beyond the defect, and an atom over 5 Å away has moved by over 1 Å. Its energy and levels include that rearrangement. With the passivant: In HSE06 the far atoms' potential fits the model of charge +5 and +4 poorly, so its correction is less sure.", "r²SCAN": 2.96}, {"member": "75%: a vacancy of O, with amorphous In₃GaZn₂O₈", "note": "At mid-gap HSE06 has the charge +2 when bare, and +3 with the passivant. In HSE06's charge +5 the passivant has left the vacancy's neighbours, and bonds only to O256 and O121. The vacancy has itself moved or spread, so that charge's energies and levels include a rearrangement, which the bare defect's may lack. In HSE06's charge +4 the passivated vacancy has moved or spread, by the test that the bare one has. Such a charge's energies and levels include that rearrangement. Bare: In charge +2 the atoms ended in different forms in HSE06 and r²SCAN, so part of their difference is one of structure. With the passivant: In HSE06 these atoms have left their sites in the clean stack, by up to 2.6 Å: in charge +5, O256; in charge +4, O121 and O256; in charge +3 and +2, O121. The energies and levels of such a charge include that rearrangement. With the passivant: In charge +2 the atoms ended in different forms in HSE06 and r²SCAN, so part of their difference is one of structure. With the passivant: In HSE06's charge +5 and +4 the stack has rebonded well beyond the defect, and an atom over 5 Å away has moved by over 1 Å. Its energy and levels include that rearrangement. With the passivant: In HSE06 the far atoms' potential fits the model of charge +5 poorly, so its correction is less sure.", "HSE06": 2.96, "HISS": 2.72, "r²SCAN": 3.44}]}, {"quantity": "the energy that passivation takes up, in eV, with atoms exchanged with their elements and the Fermi level at mid-gap in the material that each member names", "methods_and_checks": [{"for": ["25%: a vacancy of O, with amorphous InGa₃Zn₂O₈", "75%: a vacancy of O, with amorphous In₃GaZn₂O₈"], "about": "Plane-wave PAW DFT, with waves that fade out about a cutoff of 510 eV and end at 561, the one k-point (¼, ¼, ¼) and 0.01 eV of Gaussian smearing. The meta-GGA r²SCAN and the screened hybrid HSE06 each relaxed all the atoms, at a fixed lattice. The learned potential PET-MAD proposed the forms. Each defect is in its lowest held charge, and a group such as OH is whole unless a note says otherwise. A layer's band edges are calculated apart, in the same functional on a k-mesh, and lined up by the potential at its inner atoms. They are the bulk material's, and lack a thin layer's confinement, though a monolayer's are those of the lone sheet. A crystal's have r²SCAN's shift from spin–orbit coupling, which nothing else has, and a glass's lie in the tails of its bands. Against 10 measured activation energies of H₂'s reaction with dangling bonds and of the H's loss, with zero-point terms, HSE06 was 0.35 eV off on average (16% of their size). That missed our marks, but beat predicting no change between like cases. The others' mean misses were: HISS 0.36 eV (17%), r²SCAN 0.39 eV (18%). At the Si and Ge of a channel, its barriers counted from H₂ in the gas were on average 0.33 eV too low (21%), and its energies to free an H atom 0.48 eV too high (18%). Some of the measured barriers count from H₂ dissolved in the oxide, which could move that first error by 0.1 eV (6%) either way. Those are all in Si, SiGe, SiC or SiO₂, and no other material's, passivant's or step's energy was checked. r²SCAN's anharmonic X–H stretches were on average 2.6% from 12 measured ones, some of them on free surfaces. That failed our check, as it did no better between like cases than predicting no change. Against 10 measured levels of dangling bonds at Si and SiC under SiO₂, HSE06 was 0.58 eV off on average (28% of the gap). That failed our check, as it did no better between like cases than predicting no change. On Si its +1/0 levels were on average 0.31 eV too low (28%), and its 0/−1 levels 0.13 eV too high (12%). On SiC those of a C adatom over a second-layer C, which may not be the measured centre, were 2.01 eV too high (62%). Against 46 measured levels of main-group defects in bulk crystals, placed in the middle of such stacks' channels, HSE06 gave a value for 43, and was 0.13 eV off on average (7% of the gap). That missed our marks, but beat predicting no change between like cases. Against 24 measured levels of transition metals placed likewise, HSE06 was 0.18 eV off on average (13% of the gap). That passed our check. Against 9 measured levels in insulators, which are less surely assigned, HSE06 gave a value for 7, and was 0.54 eV off on average (8% of the insulator's calculated gap), mostly too low. That missed our marks, but beat predicting no change between like cases. Against 36 measured valence offsets at insulators, HSE06 was 0.73 eV off on average (36% of their size), mostly too low. That missed our marks, but beat predicting no change between like cases. HSE06's isotropic hyperfine couplings were a median of 22% from 9 measured ones. That missed our marks, but beat predicting no change between like cases."}, {"for": ["50%: a vacancy of O, with amorphous InGaZnO₄"], "about": "Plane-wave PAW DFT, with waves that fade out about a cutoff of 510 eV and end at 561, the one k-point (¼, ¼, ¼) and 0.01 eV of Gaussian smearing. The meta-GGA r²SCAN and the screened hybrid HSE06 each relaxed all the atoms, at a fixed lattice. The learned potential PET-MAD proposed the forms. Each defect is in its lowest held charge, and a group such as OH is whole unless a note says otherwise. A layer's band edges are calculated apart, in the same functional on a k-mesh, and lined up by the potential at its inner atoms. They are the bulk material's, and lack a thin layer's confinement, though a monolayer's are those of the lone sheet. A crystal's have r²SCAN's shift from spin–orbit coupling, which nothing else has, and a glass's lie in the tails of its bands. Against 10 measured activation energies of H₂'s reaction with dangling bonds and of the H's loss, with zero-point terms, HSE06 was 0.35 eV off on average (16% of their size). That missed our marks, but beat predicting no change between like cases. The others' mean misses were: HISS 0.36 eV (17%), r²SCAN 0.39 eV (18%). At the Si and Ge of a channel, its barriers counted from H₂ in the gas were on average 0.33 eV too low (21%), and its energies to free an H atom 0.48 eV too high (18%). Some of the measured barriers count from H₂ dissolved in the oxide, which could move that first error by 0.1 eV (6%) either way. Those are all in Si, SiGe, SiC or SiO₂, and no other material's, passivant's or step's energy was checked. r²SCAN's anharmonic X–H stretches were on average 2.6% from 12 measured ones, some of them on free surfaces. That failed our check, as it did no better between like cases than predicting no change. Against 10 measured levels of dangling bonds at Si and SiC under SiO₂, HSE06 was 0.58 eV off on average (28% of the gap). That failed our check, as it did no better between like cases than predicting no change. On Si its +1/0 levels were on average 0.31 eV too low (28%), and its 0/−1 levels 0.13 eV too high (12%). On SiC those of a C adatom over a second-layer C, which may not be the measured centre, were 2.01 eV too high (62%). Against 46 measured levels of main-group defects in bulk crystals, placed in the middle of such stacks' channels, HSE06 gave a value for 43, and was 0.13 eV off on average (7% of the gap). That missed our marks, but beat predicting no change between like cases. Against 24 measured levels of transition metals placed likewise, HSE06 was 0.18 eV off on average (13% of the gap). That passed our check. Against 9 measured levels in insulators, which are less surely assigned, HSE06 gave a value for 7, and was 0.54 eV off on average (8% of the insulator's calculated gap), mostly too low. That missed our marks, but beat predicting no change between like cases. Against 36 measured valence offsets at insulators, HSE06 was 0.73 eV off on average (36% of their size), mostly too low. That missed our marks, but beat predicting no change between like cases. HSE06's isotropic hyperfine couplings were a median of 22% from 9 measured ones. That missed our marks, but beat predicting no change between like cases. For amorphous Al₂O₃ on amorphous InGaZnO₄, the HSE06 barrier for holes from amorphous InGaZnO₄ into amorphous Al₂O₃, as a mean over its interfaces, is 1.21 eV (127%) under one laboratory's measurement, and has the opposite sign, so which side's band edge is the higher is probably wrong here."}], "members": [{"member": "25%: a vacancy of O, with amorphous InGa₃Zn₂O₈", "note": "At mid-gap HSE06 has the charge +2 when bare, and +5 with the passivant. In HSE06's charge +5 the passivant has left the vacancy's neighbours, and bonds only to O109 and O208. That charge's energies and levels are those of the open vacancy with the passivant beside it. In HSE06's charge +4 the passivant has left the vacancy's neighbours, and bonds only to O208 and O256. That charge's energies and levels are those of the open vacancy with the passivant beside it. With the passivant: In HSE06 the search found a lower electronic state for charge +3, whose energy is given without a relaxation of its own. With the passivant: In HSE06 these atoms have left their sites in the clean stack, by up to 2.8 Å: in charge +5 and +4, O208 and O236; in charge +3, Ga32, O236 and O256; in charge +2, O256. The energies and levels of such a charge include that rearrangement. With the passivant: In charge +3 the atoms ended in different forms in HSE06 and r²SCAN, so part of their difference is one of structure. With the passivant: In HSE06's charge +5, +4 and +3 the stack has rebonded well beyond the defect, and an atom over 5 Å away has moved by over 1 Å. Its energy and levels include that rearrangement. With the passivant: In HSE06 the far atoms' potential fits the model of charge +5 poorly, so its correction is less sure.", "r²SCAN": 2.66}, {"member": "50%: a vacancy of O, with amorphous InGaZnO₄", "note": "At mid-gap HSE06 has the charge +2 when bare, and +1 with the passivant. In HSE06's charge +5 the passivant has left the vacancy's neighbours, and bonds only to O257 and O256. That charge's energies and levels are those of the open vacancy with the passivant beside it. In HSE06's charge +4 the passivant has left the vacancy's neighbours, and bonds only to O257 and O256. That charge's energies and levels are those of the open vacancy with the passivant beside it. With the passivant: In HSE06 these atoms have left their sites in the clean stack, by up to 1.9 Å: in charge +5 and +4, O236; in charge +3 and +2, N271. The energies and levels of such a charge include that rearrangement. With the passivant: In HSE06's charge +5 and +4 the stack has rebonded well beyond the defect, and an atom over 5 Å away has moved by over 1 Å. Its energy and levels include that rearrangement. With the passivant: In HSE06 the far atoms' potential fits the model of charge +5 and +4 poorly, so its correction is less sure.", "r²SCAN": 1.83}, {"member": "75%: a vacancy of O, with amorphous In₃GaZn₂O₈", "note": "At mid-gap HSE06 has the charge +2 when bare, and +3 with the passivant. In HSE06's charge +5 the passivant has left the vacancy's neighbours, and bonds only to O256 and O121. The vacancy has itself moved or spread, so that charge's energies and levels include a rearrangement, which the bare defect's may lack. In HSE06's charge +4 the passivated vacancy has moved or spread, by the test that the bare one has. Such a charge's energies and levels include that rearrangement. Bare: In charge +2 the atoms ended in different forms in HSE06 and r²SCAN, so part of their difference is one of structure. With the passivant: In HSE06 these atoms have left their sites in the clean stack, by up to 2.6 Å: in charge +5, O256; in charge +4, O121 and O256; in charge +3 and +2, O121. The energies and levels of such a charge include that rearrangement. With the passivant: In charge +2 the atoms ended in different forms in HSE06 and r²SCAN, so part of their difference is one of structure. With the passivant: In HSE06's charge +5 and +4 the stack has rebonded well beyond the defect, and an atom over 5 Å away has moved by over 1 Å. Its energy and levels include that rearrangement. With the passivant: In HSE06 the far atoms' potential fits the model of charge +5 poorly, so its correction is less sure.", "HSE06": 1.94, "HISS": 1.97, "r²SCAN": 1.35}]}, {"quantity": "the level +5/+4 with the passivant, in eV over the valence edge of the material that each member names", "methods_and_checks": [{"for": ["25%: a vacancy of O, with amorphous InGa₃Zn₂O₈", "75%: a vacancy of O, with amorphous In₃GaZn₂O₈"], "about": "Plane-wave PAW DFT, with waves that fade out about a cutoff of 510 eV and end at 561, the one k-point (¼, ¼, ¼) and 0.01 eV of Gaussian smearing. The meta-GGA r²SCAN and the screened hybrid HSE06 each relaxed all the atoms, at a fixed lattice. The learned potential PET-MAD proposed the forms. Each defect is in its lowest held charge, and a group such as OH is whole unless a note says otherwise. A layer's band edges are calculated apart, in the same functional on a k-mesh, and lined up by the potential at its inner atoms. They are the bulk material's, and lack a thin layer's confinement, though a monolayer's are those of the lone sheet. A crystal's have r²SCAN's shift from spin–orbit coupling, which nothing else has, and a glass's lie in the tails of its bands. Against 10 measured activation energies of H₂'s reaction with dangling bonds and of the H's loss, with zero-point terms, HSE06 was 0.35 eV off on average (16% of their size). That missed our marks, but beat predicting no change between like cases. The others' mean misses were: HISS 0.36 eV (17%), r²SCAN 0.39 eV (18%). At the Si and Ge of a channel, its barriers counted from H₂ in the gas were on average 0.33 eV too low (21%), and its energies to free an H atom 0.48 eV too high (18%). Some of the measured barriers count from H₂ dissolved in the oxide, which could move that first error by 0.1 eV (6%) either way. Those are all in Si, SiGe, SiC or SiO₂, and no other material's, passivant's or step's energy was checked. r²SCAN's anharmonic X–H stretches were on average 2.6% from 12 measured ones, some of them on free surfaces. That failed our check, as it did no better between like cases than predicting no change. Against 10 measured levels of dangling bonds at Si and SiC under SiO₂, HSE06 was 0.58 eV off on average (28% of the gap). That failed our check, as it did no better between like cases than predicting no change. On Si its +1/0 levels were on average 0.31 eV too low (28%), and its 0/−1 levels 0.13 eV too high (12%). On SiC those of a C adatom over a second-layer C, which may not be the measured centre, were 2.01 eV too high (62%). Against 46 measured levels of main-group defects in bulk crystals, placed in the middle of such stacks' channels, HSE06 gave a value for 43, and was 0.13 eV off on average (7% of the gap). That missed our marks, but beat predicting no change between like cases. Against 24 measured levels of transition metals placed likewise, HSE06 was 0.18 eV off on average (13% of the gap). That passed our check. Against 9 measured levels in insulators, which are less surely assigned, HSE06 gave a value for 7, and was 0.54 eV off on average (8% of the insulator's calculated gap), mostly too low. That missed our marks, but beat predicting no change between like cases. Against 36 measured valence offsets at insulators, HSE06 was 0.73 eV off on average (36% of their size), mostly too low. That missed our marks, but beat predicting no change between like cases. HSE06's isotropic hyperfine couplings were a median of 22% from 9 measured ones. That missed our marks, but beat predicting no change between like cases."}, {"for": ["50%: a vacancy of O, with amorphous InGaZnO₄"], "about": "Plane-wave PAW DFT, with waves that fade out about a cutoff of 510 eV and end at 561, the one k-point (¼, ¼, ¼) and 0.01 eV of Gaussian smearing. The meta-GGA r²SCAN and the screened hybrid HSE06 each relaxed all the atoms, at a fixed lattice. The learned potential PET-MAD proposed the forms. Each defect is in its lowest held charge, and a group such as OH is whole unless a note says otherwise. A layer's band edges are calculated apart, in the same functional on a k-mesh, and lined up by the potential at its inner atoms. They are the bulk material's, and lack a thin layer's confinement, though a monolayer's are those of the lone sheet. A crystal's have r²SCAN's shift from spin–orbit coupling, which nothing else has, and a glass's lie in the tails of its bands. Against 10 measured activation energies of H₂'s reaction with dangling bonds and of the H's loss, with zero-point terms, HSE06 was 0.35 eV off on average (16% of their size). That missed our marks, but beat predicting no change between like cases. The others' mean misses were: HISS 0.36 eV (17%), r²SCAN 0.39 eV (18%). At the Si and Ge of a channel, its barriers counted from H₂ in the gas were on average 0.33 eV too low (21%), and its energies to free an H atom 0.48 eV too high (18%). Some of the measured barriers count from H₂ dissolved in the oxide, which could move that first error by 0.1 eV (6%) either way. Those are all in Si, SiGe, SiC or SiO₂, and no other material's, passivant's or step's energy was checked. r²SCAN's anharmonic X–H stretches were on average 2.6% from 12 measured ones, some of them on free surfaces. That failed our check, as it did no better between like cases than predicting no change. Against 10 measured levels of dangling bonds at Si and SiC under SiO₂, HSE06 was 0.58 eV off on average (28% of the gap). That failed our check, as it did no better between like cases than predicting no change. On Si its +1/0 levels were on average 0.31 eV too low (28%), and its 0/−1 levels 0.13 eV too high (12%). On SiC those of a C adatom over a second-layer C, which may not be the measured centre, were 2.01 eV too high (62%). Against 46 measured levels of main-group defects in bulk crystals, placed in the middle of such stacks' channels, HSE06 gave a value for 43, and was 0.13 eV off on average (7% of the gap). That missed our marks, but beat predicting no change between like cases. Against 24 measured levels of transition metals placed likewise, HSE06 was 0.18 eV off on average (13% of the gap). That passed our check. Against 9 measured levels in insulators, which are less surely assigned, HSE06 gave a value for 7, and was 0.54 eV off on average (8% of the insulator's calculated gap), mostly too low. That missed our marks, but beat predicting no change between like cases. Against 36 measured valence offsets at insulators, HSE06 was 0.73 eV off on average (36% of their size), mostly too low. That missed our marks, but beat predicting no change between like cases. HSE06's isotropic hyperfine couplings were a median of 22% from 9 measured ones. That missed our marks, but beat predicting no change between like cases. For amorphous Al₂O₃ on amorphous InGaZnO₄, the HSE06 barrier for holes from amorphous InGaZnO₄ into amorphous Al₂O₃, as a mean over its interfaces, is 1.21 eV (127%) under one laboratory's measurement, and has the opposite sign, so which side's band edge is the higher is probably wrong here."}], "members": [{"member": "25%: a vacancy of O, with amorphous InGa₃Zn₂O₈", "note": "In HSE06 these two charges are never the lowest together. In HSE06's charge +5 the passivant has left the vacancy's neighbours, and bonds only to O109 and O208. That charge's energies and levels are those of the open vacancy with the passivant beside it. In HSE06's charge +4 the passivant has left the vacancy's neighbours, and bonds only to O208 and O256. That charge's energies and levels are those of the open vacancy with the passivant beside it. With the passivant: In HSE06 the search found a lower electronic state for charge +3, whose energy is given without a relaxation of its own. With the passivant: In HSE06 these atoms have left their sites in the clean stack, by up to 2.8 Å: in charge +5 and +4, O208 and O236; in charge +3, Ga32, O236 and O256; in charge +2, O256. The energies and levels of such a charge include that rearrangement. With the passivant: In charge +3 the atoms ended in different forms in HSE06 and r²SCAN, so part of their difference is one of structure. With the passivant: In HSE06's charge +5, +4 and +3 the stack has rebonded well beyond the defect, and an atom over 5 Å away has moved by over 1 Å. Its energy and levels include that rearrangement. With the passivant: In HSE06 the far atoms' potential fits the model of charge +5 poorly, so its correction is less sure.", "HSE06": 1.7, "HISS": 1.97, "TASK": 1.17, "r²SCAN": 0.82}, {"member": "50%: a vacancy of O, with amorphous InGaZnO₄", "note": "In HSE06 these two charges are never the lowest together. In HSE06's charge +5 the passivant has left the vacancy's neighbours, and bonds only to O257 and O256. That charge's energies and levels are those of the open vacancy with the passivant beside it. In HSE06's charge +4 the passivant has left the vacancy's neighbours, and bonds only to O257 and O256. That charge's energies and levels are those of the open vacancy with the passivant beside it. With the passivant: In HSE06 these atoms have left their sites in the clean stack, by up to 1.9 Å: in charge +5 and +4, O236; in charge +3 and +2, N271. The energies and levels of such a charge include that rearrangement. With the passivant: In HSE06's charge +5 and +4 the stack has rebonded well beyond the defect, and an atom over 5 Å away has moved by over 1 Å. Its energy and levels include that rearrangement. With the passivant: In HSE06 the far atoms' potential fits the model of charge +5 and +4 poorly, so its correction is less sure.", "HSE06": 1.47, "HISS": 1.77, "TASK": 0.98, "r²SCAN": 0.55}, {"member": "75%: a vacancy of O, with amorphous In₃GaZn₂O₈", "note": "In HSE06's charge +5 the passivant has left the vacancy's neighbours, and bonds only to O256 and O121. The vacancy has itself moved or spread, so that charge's energies and levels include a rearrangement, which the bare defect's may lack. In HSE06's charge +4 the passivated vacancy has moved or spread, by the test that the bare one has. Such a charge's energies and levels include that rearrangement. Bare: In charge +2 the atoms ended in different forms in HSE06 and r²SCAN, so part of their difference is one of structure. With the passivant: In HSE06 these atoms have left their sites in the clean stack, by up to 2.6 Å: in charge +5, O256; in charge +4, O121 and O256; in charge +3 and +2, O121. The energies and levels of such a charge include that rearrangement. With the passivant: In charge +2 the atoms ended in different forms in HSE06 and r²SCAN, so part of their difference is one of structure. With the passivant: In HSE06's charge +5 and +4 the stack has rebonded well beyond the defect, and an atom over 5 Å away has moved by over 1 Å. Its energy and levels include that rearrangement. With the passivant: In HSE06 the far atoms' potential fits the model of charge +5 poorly, so its correction is less sure.", "HSE06": 0.76, "HISS": 1.06, "TASK": -0.01, "r²SCAN": -0.11}], "agreement": {"margin": 0.05, "HISS against HSE06": {"on_each_member's_sign": {"agree": 3, "disagree": 0}, "on_each_pair's_order": {"agree": 3, "disagree": 0}, "mean_difference": 0.29, "mean_absolute_difference_as_percent_of_the_mean_size": 22.1, "mean_absolute_difference_in_changes_between_members_as_percent_of_their_mean_size": 3.2}, "TASK against HSE06": {"on_each_member's_sign": {"agree": 2, "disagree": 0, "too_close_to_tell": 1}, "on_each_pair's_order": {"agree": 3, "disagree": 0}, "mean_difference": -0.597, "mean_absolute_difference_as_percent_of_the_mean_size": 45.5, "mean_absolute_difference_in_changes_between_members_as_percent_of_their_mean_size": 29.8}, "r²SCAN against HSE06": {"on_each_member's_sign": {"agree": 2, "disagree": 1}, "on_each_pair's_order": {"agree": 3, "disagree": 0}, "mean_difference": -0.89, "mean_absolute_difference_as_percent_of_the_mean_size": 67.9, "mean_absolute_difference_in_changes_between_members_as_percent_of_their_mean_size": 5.3}}}, {"quantity": "the level +5/+1 with the passivant, in eV over the valence edge of the material that each member names", "methods_and_checks": [{"for": ["25%: a vacancy of O, with amorphous InGa₃Zn₂O₈"], "about": "Plane-wave PAW DFT, with waves that fade out about a cutoff of 510 eV and end at 561, the one k-point (¼, ¼, ¼) and 0.01 eV of Gaussian smearing. The meta-GGA r²SCAN and the screened hybrid HSE06 each relaxed all the atoms, at a fixed lattice. The learned potential PET-MAD proposed the forms. Each defect is in its lowest held charge, and a group such as OH is whole unless a note says otherwise. A layer's band edges are calculated apart, in the same functional on a k-mesh, and lined up by the potential at its inner atoms. They are the bulk material's, and lack a thin layer's confinement, though a monolayer's are those of the lone sheet. A crystal's have r²SCAN's shift from spin–orbit coupling, which nothing else has, and a glass's lie in the tails of its bands. Against 10 measured activation energies of H₂'s reaction with dangling bonds and of the H's loss, with zero-point terms, HSE06 was 0.35 eV off on average (16% of their size). That missed our marks, but beat predicting no change between like cases. The others' mean misses were: HISS 0.36 eV (17%), r²SCAN 0.39 eV (18%). At the Si and Ge of a channel, its barriers counted from H₂ in the gas were on average 0.33 eV too low (21%), and its energies to free an H atom 0.48 eV too high (18%). Some of the measured barriers count from H₂ dissolved in the oxide, which could move that first error by 0.1 eV (6%) either way. Those are all in Si, SiGe, SiC or SiO₂, and no other material's, passivant's or step's energy was checked. r²SCAN's anharmonic X–H stretches were on average 2.6% from 12 measured ones, some of them on free surfaces. That failed our check, as it did no better between like cases than predicting no change. Against 10 measured levels of dangling bonds at Si and SiC under SiO₂, HSE06 was 0.58 eV off on average (28% of the gap). That failed our check, as it did no better between like cases than predicting no change. On Si its +1/0 levels were on average 0.31 eV too low (28%), and its 0/−1 levels 0.13 eV too high (12%). On SiC those of a C adatom over a second-layer C, which may not be the measured centre, were 2.01 eV too high (62%). Against 46 measured levels of main-group defects in bulk crystals, placed in the middle of such stacks' channels, HSE06 gave a value for 43, and was 0.13 eV off on average (7% of the gap). That missed our marks, but beat predicting no change between like cases. Against 24 measured levels of transition metals placed likewise, HSE06 was 0.18 eV off on average (13% of the gap). That passed our check. Against 9 measured levels in insulators, which are less surely assigned, HSE06 gave a value for 7, and was 0.54 eV off on average (8% of the insulator's calculated gap), mostly too low. That missed our marks, but beat predicting no change between like cases. Against 36 measured valence offsets at insulators, HSE06 was 0.73 eV off on average (36% of their size), mostly too low. That missed our marks, but beat predicting no change between like cases. HSE06's isotropic hyperfine couplings were a median of 22% from 9 measured ones. That missed our marks, but beat predicting no change between like cases."}, {"for": ["50%: a vacancy of O, with amorphous InGaZnO₄"], "about": "Plane-wave PAW DFT, with waves that fade out about a cutoff of 510 eV and end at 561, the one k-point (¼, ¼, ¼) and 0.01 eV of Gaussian smearing. The meta-GGA r²SCAN and the screened hybrid HSE06 each relaxed all the atoms, at a fixed lattice. The learned potential PET-MAD proposed the forms. Each defect is in its lowest held charge, and a group such as OH is whole unless a note says otherwise. A layer's band edges are calculated apart, in the same functional on a k-mesh, and lined up by the potential at its inner atoms. They are the bulk material's, and lack a thin layer's confinement, though a monolayer's are those of the lone sheet. A crystal's have r²SCAN's shift from spin–orbit coupling, which nothing else has, and a glass's lie in the tails of its bands. Against 10 measured activation energies of H₂'s reaction with dangling bonds and of the H's loss, with zero-point terms, HSE06 was 0.35 eV off on average (16% of their size). That missed our marks, but beat predicting no change between like cases. The others' mean misses were: HISS 0.36 eV (17%), r²SCAN 0.39 eV (18%). At the Si and Ge of a channel, its barriers counted from H₂ in the gas were on average 0.33 eV too low (21%), and its energies to free an H atom 0.48 eV too high (18%). Some of the measured barriers count from H₂ dissolved in the oxide, which could move that first error by 0.1 eV (6%) either way. Those are all in Si, SiGe, SiC or SiO₂, and no other material's, passivant's or step's energy was checked. r²SCAN's anharmonic X–H stretches were on average 2.6% from 12 measured ones, some of them on free surfaces. That failed our check, as it did no better between like cases than predicting no change. Against 10 measured levels of dangling bonds at Si and SiC under SiO₂, HSE06 was 0.58 eV off on average (28% of the gap). That failed our check, as it did no better between like cases than predicting no change. On Si its +1/0 levels were on average 0.31 eV too low (28%), and its 0/−1 levels 0.13 eV too high (12%). On SiC those of a C adatom over a second-layer C, which may not be the measured centre, were 2.01 eV too high (62%). Against 46 measured levels of main-group defects in bulk crystals, placed in the middle of such stacks' channels, HSE06 gave a value for 43, and was 0.13 eV off on average (7% of the gap). That missed our marks, but beat predicting no change between like cases. Against 24 measured levels of transition metals placed likewise, HSE06 was 0.18 eV off on average (13% of the gap). That passed our check. Against 9 measured levels in insulators, which are less surely assigned, HSE06 gave a value for 7, and was 0.54 eV off on average (8% of the insulator's calculated gap), mostly too low. That missed our marks, but beat predicting no change between like cases. Against 36 measured valence offsets at insulators, HSE06 was 0.73 eV off on average (36% of their size), mostly too low. That missed our marks, but beat predicting no change between like cases. HSE06's isotropic hyperfine couplings were a median of 22% from 9 measured ones. That missed our marks, but beat predicting no change between like cases. For amorphous Al₂O₃ on amorphous InGaZnO₄, the HSE06 barrier for holes from amorphous InGaZnO₄ into amorphous Al₂O₃, as a mean over its interfaces, is 1.21 eV (127%) under one laboratory's measurement, and has the opposite sign, so which side's band edge is the higher is probably wrong here."}], "members": [{"member": "25%: a vacancy of O, with amorphous InGa₃Zn₂O₈", "note": "In HSE06's charge +5 the passivant has left the vacancy's neighbours, and bonds only to O109 and O208. That charge's energies and levels are those of the open vacancy with the passivant beside it. In HSE06's charge +4 the passivant has left the vacancy's neighbours, and bonds only to O208 and O256. That charge's energies and levels are those of the open vacancy with the passivant beside it. With the passivant: In HSE06 the search found a lower electronic state for charge +3, whose energy is given without a relaxation of its own. With the passivant: In HSE06 these atoms have left their sites in the clean stack, by up to 2.8 Å: in charge +5 and +4, O208 and O236; in charge +3, Ga32, O236 and O256; in charge +2, O256. The energies and levels of such a charge include that rearrangement. With the passivant: In charge +3 the atoms ended in different forms in HSE06 and r²SCAN, so part of their difference is one of structure. With the passivant: In HSE06's charge +5, +4 and +3 the stack has rebonded well beyond the defect, and an atom over 5 Å away has moved by over 1 Å. Its energy and levels include that rearrangement. With the passivant: In HSE06 the far atoms' potential fits the model of charge +5 poorly, so its correction is less sure.", "HISS": 2.14, "TASK": 0.69, "r²SCAN": 0.66}, {"member": "50%: a vacancy of O, with amorphous InGaZnO₄", "note": "In HSE06's charge +5 the passivant has left the vacancy's neighbours, and bonds only to O257 and O256. That charge's energies and levels are those of the open vacancy with the passivant beside it. In HSE06's charge +4 the passivant has left the vacancy's neighbours, and bonds only to O257 and O256. That charge's energies and levels are those of the open vacancy with the passivant beside it. With the passivant: In HSE06 these atoms have left their sites in the clean stack, by up to 1.9 Å: in charge +5 and +4, O236; in charge +3 and +2, N271. The energies and levels of such a charge include that rearrangement. With the passivant: In HSE06's charge +5 and +4 the stack has rebonded well beyond the defect, and an atom over 5 Å away has moved by over 1 Å. Its energy and levels include that rearrangement. With the passivant: In HSE06 the far atoms' potential fits the model of charge +5 and +4 poorly, so its correction is less sure.", "HSE06": 1.23, "HISS": 1.65, "TASK": 0.3, "r²SCAN": 0.31}]}, {"quantity": "the level +4/+3 with the passivant, in eV over the valence edge of the material that each member names", "methods_and_checks": [{"for": ["25%: a vacancy of O, with amorphous InGa₃Zn₂O₈", "75%: a vacancy of O, with amorphous In₃GaZn₂O₈"], "about": "Plane-wave PAW DFT, with waves that fade out about a cutoff of 510 eV and end at 561, the one k-point (¼, ¼, ¼) and 0.01 eV of Gaussian smearing. The meta-GGA r²SCAN and the screened hybrid HSE06 each relaxed all the atoms, at a fixed lattice. The learned potential PET-MAD proposed the forms. Each defect is in its lowest held charge, and a group such as OH is whole unless a note says otherwise. A layer's band edges are calculated apart, in the same functional on a k-mesh, and lined up by the potential at its inner atoms. They are the bulk material's, and lack a thin layer's confinement, though a monolayer's are those of the lone sheet. A crystal's have r²SCAN's shift from spin–orbit coupling, which nothing else has, and a glass's lie in the tails of its bands. Against 10 measured activation energies of H₂'s reaction with dangling bonds and of the H's loss, with zero-point terms, HSE06 was 0.35 eV off on average (16% of their size). That missed our marks, but beat predicting no change between like cases. The others' mean misses were: HISS 0.36 eV (17%), r²SCAN 0.39 eV (18%). At the Si and Ge of a channel, its barriers counted from H₂ in the gas were on average 0.33 eV too low (21%), and its energies to free an H atom 0.48 eV too high (18%). Some of the measured barriers count from H₂ dissolved in the oxide, which could move that first error by 0.1 eV (6%) either way. Those are all in Si, SiGe, SiC or SiO₂, and no other material's, passivant's or step's energy was checked. r²SCAN's anharmonic X–H stretches were on average 2.6% from 12 measured ones, some of them on free surfaces. That failed our check, as it did no better between like cases than predicting no change. Against 10 measured levels of dangling bonds at Si and SiC under SiO₂, HSE06 was 0.58 eV off on average (28% of the gap). That failed our check, as it did no better between like cases than predicting no change. On Si its +1/0 levels were on average 0.31 eV too low (28%), and its 0/−1 levels 0.13 eV too high (12%). On SiC those of a C adatom over a second-layer C, which may not be the measured centre, were 2.01 eV too high (62%). Against 46 measured levels of main-group defects in bulk crystals, placed in the middle of such stacks' channels, HSE06 gave a value for 43, and was 0.13 eV off on average (7% of the gap). That missed our marks, but beat predicting no change between like cases. Against 24 measured levels of transition metals placed likewise, HSE06 was 0.18 eV off on average (13% of the gap). That passed our check. Against 9 measured levels in insulators, which are less surely assigned, HSE06 gave a value for 7, and was 0.54 eV off on average (8% of the insulator's calculated gap), mostly too low. That missed our marks, but beat predicting no change between like cases. Against 36 measured valence offsets at insulators, HSE06 was 0.73 eV off on average (36% of their size), mostly too low. That missed our marks, but beat predicting no change between like cases. HSE06's isotropic hyperfine couplings were a median of 22% from 9 measured ones. That missed our marks, but beat predicting no change between like cases."}, {"for": ["50%: a vacancy of O, with amorphous InGaZnO₄"], "about": "Plane-wave PAW DFT, with waves that fade out about a cutoff of 510 eV and end at 561, the one k-point (¼, ¼, ¼) and 0.01 eV of Gaussian smearing. The meta-GGA r²SCAN and the screened hybrid HSE06 each relaxed all the atoms, at a fixed lattice. The learned potential PET-MAD proposed the forms. Each defect is in its lowest held charge, and a group such as OH is whole unless a note says otherwise. A layer's band edges are calculated apart, in the same functional on a k-mesh, and lined up by the potential at its inner atoms. They are the bulk material's, and lack a thin layer's confinement, though a monolayer's are those of the lone sheet. A crystal's have r²SCAN's shift from spin–orbit coupling, which nothing else has, and a glass's lie in the tails of its bands. Against 10 measured activation energies of H₂'s reaction with dangling bonds and of the H's loss, with zero-point terms, HSE06 was 0.35 eV off on average (16% of their size). That missed our marks, but beat predicting no change between like cases. The others' mean misses were: HISS 0.36 eV (17%), r²SCAN 0.39 eV (18%). At the Si and Ge of a channel, its barriers counted from H₂ in the gas were on average 0.33 eV too low (21%), and its energies to free an H atom 0.48 eV too high (18%). Some of the measured barriers count from H₂ dissolved in the oxide, which could move that first error by 0.1 eV (6%) either way. Those are all in Si, SiGe, SiC or SiO₂, and no other material's, passivant's or step's energy was checked. r²SCAN's anharmonic X–H stretches were on average 2.6% from 12 measured ones, some of them on free surfaces. That failed our check, as it did no better between like cases than predicting no change. Against 10 measured levels of dangling bonds at Si and SiC under SiO₂, HSE06 was 0.58 eV off on average (28% of the gap). That failed our check, as it did no better between like cases than predicting no change. On Si its +1/0 levels were on average 0.31 eV too low (28%), and its 0/−1 levels 0.13 eV too high (12%). On SiC those of a C adatom over a second-layer C, which may not be the measured centre, were 2.01 eV too high (62%). Against 46 measured levels of main-group defects in bulk crystals, placed in the middle of such stacks' channels, HSE06 gave a value for 43, and was 0.13 eV off on average (7% of the gap). That missed our marks, but beat predicting no change between like cases. Against 24 measured levels of transition metals placed likewise, HSE06 was 0.18 eV off on average (13% of the gap). That passed our check. Against 9 measured levels in insulators, which are less surely assigned, HSE06 gave a value for 7, and was 0.54 eV off on average (8% of the insulator's calculated gap), mostly too low. That missed our marks, but beat predicting no change between like cases. Against 36 measured valence offsets at insulators, HSE06 was 0.73 eV off on average (36% of their size), mostly too low. That missed our marks, but beat predicting no change between like cases. HSE06's isotropic hyperfine couplings were a median of 22% from 9 measured ones. That missed our marks, but beat predicting no change between like cases. For amorphous Al₂O₃ on amorphous InGaZnO₄, the HSE06 barrier for holes from amorphous InGaZnO₄ into amorphous Al₂O₃, as a mean over its interfaces, is 1.21 eV (127%) under one laboratory's measurement, and has the opposite sign, so which side's band edge is the higher is probably wrong here."}], "members": [{"member": "25%: a vacancy of O, with amorphous InGa₃Zn₂O₈", "note": "In HSE06 these two charges are never the lowest together. In HSE06's charge +5 the passivant has left the vacancy's neighbours, and bonds only to O109 and O208. That charge's energies and levels are those of the open vacancy with the passivant beside it. In HSE06's charge +4 the passivant has left the vacancy's neighbours, and bonds only to O208 and O256. That charge's energies and levels are those of the open vacancy with the passivant beside it. With the passivant: In HSE06 the search found a lower electronic state for charge +3, whose energy is given without a relaxation of its own. With the passivant: In HSE06 these atoms have left their sites in the clean stack, by up to 2.8 Å: in charge +5 and +4, O208 and O236; in charge +3, Ga32, O236 and O256; in charge +2, O256. The energies and levels of such a charge include that rearrangement. With the passivant: In charge +3 the atoms ended in different forms in HSE06 and r²SCAN, so part of their difference is one of structure. With the passivant: In HSE06's charge +5, +4 and +3 the stack has rebonded well beyond the defect, and an atom over 5 Å away has moved by over 1 Å. Its energy and levels include that rearrangement. With the passivant: In HSE06 the far atoms' potential fits the model of charge +5 poorly, so its correction is less sure.", "HISS": 2.97, "TASK": 1.43, "r²SCAN": 1.29}, {"member": "50%: a vacancy of O, with amorphous InGaZnO₄", "note": "In HSE06 these two charges are never the lowest together. In HSE06's charge +5 the passivant has left the vacancy's neighbours, and bonds only to O257 and O256. That charge's energies and levels are those of the open vacancy with the passivant beside it. In HSE06's charge +4 the passivant has left the vacancy's neighbours, and bonds only to O257 and O256. That charge's energies and levels are those of the open vacancy with the passivant beside it. With the passivant: In HSE06 these atoms have left their sites in the clean stack, by up to 1.9 Å: in charge +5 and +4, O236; in charge +3 and +2, N271. The energies and levels of such a charge include that rearrangement. With the passivant: In HSE06's charge +5 and +4 the stack has rebonded well beyond the defect, and an atom over 5 Å away has moved by over 1 Å. Its energy and levels include that rearrangement. With the passivant: In HSE06 the far atoms' potential fits the model of charge +5 and +4 poorly, so its correction is less sure.", "r²SCAN": 0.71}, {"member": "75%: a vacancy of O, with amorphous In₃GaZn₂O₈", "note": "In HSE06's charge +5 the passivant has left the vacancy's neighbours, and bonds only to O256 and O121. The vacancy has itself moved or spread, so that charge's energies and levels include a rearrangement, which the bare defect's may lack. In HSE06's charge +4 the passivated vacancy has moved or spread, by the test that the bare one has. Such a charge's energies and levels include that rearrangement. Bare: In charge +2 the atoms ended in different forms in HSE06 and r²SCAN, so part of their difference is one of structure. With the passivant: In HSE06 these atoms have left their sites in the clean stack, by up to 2.6 Å: in charge +5, O256; in charge +4, O121 and O256; in charge +3 and +2, O121. The energies and levels of such a charge include that rearrangement. With the passivant: In charge +2 the atoms ended in different forms in HSE06 and r²SCAN, so part of their difference is one of structure. With the passivant: In HSE06's charge +5 and +4 the stack has rebonded well beyond the defect, and an atom over 5 Å away has moved by over 1 Å. Its energy and levels include that rearrangement. With the passivant: In HSE06 the far atoms' potential fits the model of charge +5 poorly, so its correction is less sure.", "HSE06": 0.8, "HISS": 1.33, "TASK": -0.9, "r²SCAN": -0.33}]}, {"quantity": "the level +3/+2 with the passivant, in eV over the valence edge of the material that each member names", "methods_and_checks": [{"for": ["25%: a vacancy of O, with amorphous InGa₃Zn₂O₈", "75%: a vacancy of O, with amorphous In₃GaZn₂O₈"], "about": "Plane-wave PAW DFT, with waves that fade out about a cutoff of 510 eV and end at 561, the one k-point (¼, ¼, ¼) and 0.01 eV of Gaussian smearing. The meta-GGA r²SCAN and the screened hybrid HSE06 each relaxed all the atoms, at a fixed lattice. The learned potential PET-MAD proposed the forms. Each defect is in its lowest held charge, and a group such as OH is whole unless a note says otherwise. A layer's band edges are calculated apart, in the same functional on a k-mesh, and lined up by the potential at its inner atoms. They are the bulk material's, and lack a thin layer's confinement, though a monolayer's are those of the lone sheet. A crystal's have r²SCAN's shift from spin–orbit coupling, which nothing else has, and a glass's lie in the tails of its bands. Against 10 measured activation energies of H₂'s reaction with dangling bonds and of the H's loss, with zero-point terms, HSE06 was 0.35 eV off on average (16% of their size). That missed our marks, but beat predicting no change between like cases. The others' mean misses were: HISS 0.36 eV (17%), r²SCAN 0.39 eV (18%). At the Si and Ge of a channel, its barriers counted from H₂ in the gas were on average 0.33 eV too low (21%), and its energies to free an H atom 0.48 eV too high (18%). Some of the measured barriers count from H₂ dissolved in the oxide, which could move that first error by 0.1 eV (6%) either way. Those are all in Si, SiGe, SiC or SiO₂, and no other material's, passivant's or step's energy was checked. r²SCAN's anharmonic X–H stretches were on average 2.6% from 12 measured ones, some of them on free surfaces. That failed our check, as it did no better between like cases than predicting no change. Against 10 measured levels of dangling bonds at Si and SiC under SiO₂, HSE06 was 0.58 eV off on average (28% of the gap). That failed our check, as it did no better between like cases than predicting no change. On Si its +1/0 levels were on average 0.31 eV too low (28%), and its 0/−1 levels 0.13 eV too high (12%). On SiC those of a C adatom over a second-layer C, which may not be the measured centre, were 2.01 eV too high (62%). Against 46 measured levels of main-group defects in bulk crystals, placed in the middle of such stacks' channels, HSE06 gave a value for 43, and was 0.13 eV off on average (7% of the gap). That missed our marks, but beat predicting no change between like cases. Against 24 measured levels of transition metals placed likewise, HSE06 was 0.18 eV off on average (13% of the gap). That passed our check. Against 9 measured levels in insulators, which are less surely assigned, HSE06 gave a value for 7, and was 0.54 eV off on average (8% of the insulator's calculated gap), mostly too low. That missed our marks, but beat predicting no change between like cases. Against 36 measured valence offsets at insulators, HSE06 was 0.73 eV off on average (36% of their size), mostly too low. That missed our marks, but beat predicting no change between like cases. HSE06's isotropic hyperfine couplings were a median of 22% from 9 measured ones. That missed our marks, but beat predicting no change between like cases."}, {"for": ["50%: a vacancy of O, with amorphous InGaZnO₄"], "about": "Plane-wave PAW DFT, with waves that fade out about a cutoff of 510 eV and end at 561, the one k-point (¼, ¼, ¼) and 0.01 eV of Gaussian smearing. The meta-GGA r²SCAN and the screened hybrid HSE06 each relaxed all the atoms, at a fixed lattice. The learned potential PET-MAD proposed the forms. Each defect is in its lowest held charge, and a group such as OH is whole unless a note says otherwise. A layer's band edges are calculated apart, in the same functional on a k-mesh, and lined up by the potential at its inner atoms. They are the bulk material's, and lack a thin layer's confinement, though a monolayer's are those of the lone sheet. A crystal's have r²SCAN's shift from spin–orbit coupling, which nothing else has, and a glass's lie in the tails of its bands. Against 10 measured activation energies of H₂'s reaction with dangling bonds and of the H's loss, with zero-point terms, HSE06 was 0.35 eV off on average (16% of their size). That missed our marks, but beat predicting no change between like cases. The others' mean misses were: HISS 0.36 eV (17%), r²SCAN 0.39 eV (18%). At the Si and Ge of a channel, its barriers counted from H₂ in the gas were on average 0.33 eV too low (21%), and its energies to free an H atom 0.48 eV too high (18%). Some of the measured barriers count from H₂ dissolved in the oxide, which could move that first error by 0.1 eV (6%) either way. Those are all in Si, SiGe, SiC or SiO₂, and no other material's, passivant's or step's energy was checked. r²SCAN's anharmonic X–H stretches were on average 2.6% from 12 measured ones, some of them on free surfaces. That failed our check, as it did no better between like cases than predicting no change. Against 10 measured levels of dangling bonds at Si and SiC under SiO₂, HSE06 was 0.58 eV off on average (28% of the gap). That failed our check, as it did no better between like cases than predicting no change. On Si its +1/0 levels were on average 0.31 eV too low (28%), and its 0/−1 levels 0.13 eV too high (12%). On SiC those of a C adatom over a second-layer C, which may not be the measured centre, were 2.01 eV too high (62%). Against 46 measured levels of main-group defects in bulk crystals, placed in the middle of such stacks' channels, HSE06 gave a value for 43, and was 0.13 eV off on average (7% of the gap). That missed our marks, but beat predicting no change between like cases. Against 24 measured levels of transition metals placed likewise, HSE06 was 0.18 eV off on average (13% of the gap). That passed our check. Against 9 measured levels in insulators, which are less surely assigned, HSE06 gave a value for 7, and was 0.54 eV off on average (8% of the insulator's calculated gap), mostly too low. That missed our marks, but beat predicting no change between like cases. Against 36 measured valence offsets at insulators, HSE06 was 0.73 eV off on average (36% of their size), mostly too low. That missed our marks, but beat predicting no change between like cases. HSE06's isotropic hyperfine couplings were a median of 22% from 9 measured ones. That missed our marks, but beat predicting no change between like cases. For amorphous Al₂O₃ on amorphous InGaZnO₄, the HSE06 barrier for holes from amorphous InGaZnO₄ into amorphous Al₂O₃, as a mean over its interfaces, is 1.21 eV (127%) under one laboratory's measurement, and has the opposite sign, so which side's band edge is the higher is probably wrong here."}], "members": [{"member": "25%: a vacancy of O, with amorphous InGa₃Zn₂O₈", "note": "In HSE06 these two charges are never the lowest together. In HSE06's charge +5 the passivant has left the vacancy's neighbours, and bonds only to O109 and O208. That charge's energies and levels are those of the open vacancy with the passivant beside it. In HSE06's charge +4 the passivant has left the vacancy's neighbours, and bonds only to O208 and O256. That charge's energies and levels are those of the open vacancy with the passivant beside it. With the passivant: In HSE06 the search found a lower electronic state for charge +3, whose energy is given without a relaxation of its own. With the passivant: In HSE06 these atoms have left their sites in the clean stack, by up to 2.8 Å: in charge +5 and +4, O208 and O236; in charge +3, Ga32, O236 and O256; in charge +2, O256. The energies and levels of such a charge include that rearrangement. With the passivant: In charge +3 the atoms ended in different forms in HSE06 and r²SCAN, so part of their difference is one of structure. With the passivant: In HSE06's charge +5, +4 and +3 the stack has rebonded well beyond the defect, and an atom over 5 Å away has moved by over 1 Å. Its energy and levels include that rearrangement. With the passivant: In HSE06 the far atoms' potential fits the model of charge +5 poorly, so its correction is less sure.", "r²SCAN": 0.08}, {"member": "50%: a vacancy of O, with amorphous InGaZnO₄", "note": "In HSE06 these two charges are never the lowest together. In HSE06's charge +5 the passivant has left the vacancy's neighbours, and bonds only to O257 and O256. That charge's energies and levels are those of the open vacancy with the passivant beside it. In HSE06's charge +4 the passivant has left the vacancy's neighbours, and bonds only to O257 and O256. That charge's energies and levels are those of the open vacancy with the passivant beside it. With the passivant: In HSE06 these atoms have left their sites in the clean stack, by up to 1.9 Å: in charge +5 and +4, O236; in charge +3 and +2, N271. The energies and levels of such a charge include that rearrangement. With the passivant: In HSE06's charge +5 and +4 the stack has rebonded well beyond the defect, and an atom over 5 Å away has moved by over 1 Å. Its energy and levels include that rearrangement. With the passivant: In HSE06 the far atoms' potential fits the model of charge +5 and +4 poorly, so its correction is less sure.", "HSE06": 1.3, "HISS": 1.77, "TASK": 0.77, "r²SCAN": 0.48}, {"member": "75%: a vacancy of O, with amorphous In₃GaZn₂O₈", "note": "In HSE06 these two charges are never the lowest together. In HSE06's charge +5 the passivant has left the vacancy's neighbours, and bonds only to O256 and O121. The vacancy has itself moved or spread, so that charge's energies and levels include a rearrangement, which the bare defect's may lack. In HSE06's charge +4 the passivated vacancy has moved or spread, by the test that the bare one has. Such a charge's energies and levels include that rearrangement. Bare: In charge +2 the atoms ended in different forms in HSE06 and r²SCAN, so part of their difference is one of structure. With the passivant: In HSE06 these atoms have left their sites in the clean stack, by up to 2.6 Å: in charge +5, O256; in charge +4, O121 and O256; in charge +3 and +2, O121. The energies and levels of such a charge include that rearrangement. With the passivant: In charge +2 the atoms ended in different forms in HSE06 and r²SCAN, so part of their difference is one of structure. With the passivant: In HSE06's charge +5 and +4 the stack has rebonded well beyond the defect, and an atom over 5 Å away has moved by over 1 Å. Its energy and levels include that rearrangement. With the passivant: In HSE06 the far atoms' potential fits the model of charge +5 poorly, so its correction is less sure.", "HSE06": 1.35, "HISS": 1.81, "TASK": 0.88, "r²SCAN": 0.51}]}, {"quantity": "the level +2/+1 with the passivant, in eV over the valence edge of the material that each member names", "methods_and_checks": [{"for": ["25%: a vacancy of O, with amorphous InGa₃Zn₂O₈", "75%: a vacancy of O, with amorphous In₃GaZn₂O₈"], "about": "Plane-wave PAW DFT, with waves that fade out about a cutoff of 510 eV and end at 561, the one k-point (¼, ¼, ¼) and 0.01 eV of Gaussian smearing. The meta-GGA r²SCAN and the screened hybrid HSE06 each relaxed all the atoms, at a fixed lattice. The learned potential PET-MAD proposed the forms. Each defect is in its lowest held charge, and a group such as OH is whole unless a note says otherwise. A layer's band edges are calculated apart, in the same functional on a k-mesh, and lined up by the potential at its inner atoms. They are the bulk material's, and lack a thin layer's confinement, though a monolayer's are those of the lone sheet. A crystal's have r²SCAN's shift from spin–orbit coupling, which nothing else has, and a glass's lie in the tails of its bands. Against 10 measured activation energies of H₂'s reaction with dangling bonds and of the H's loss, with zero-point terms, HSE06 was 0.35 eV off on average (16% of their size). That missed our marks, but beat predicting no change between like cases. The others' mean misses were: HISS 0.36 eV (17%), r²SCAN 0.39 eV (18%). At the Si and Ge of a channel, its barriers counted from H₂ in the gas were on average 0.33 eV too low (21%), and its energies to free an H atom 0.48 eV too high (18%). Some of the measured barriers count from H₂ dissolved in the oxide, which could move that first error by 0.1 eV (6%) either way. Those are all in Si, SiGe, SiC or SiO₂, and no other material's, passivant's or step's energy was checked. r²SCAN's anharmonic X–H stretches were on average 2.6% from 12 measured ones, some of them on free surfaces. That failed our check, as it did no better between like cases than predicting no change. Against 10 measured levels of dangling bonds at Si and SiC under SiO₂, HSE06 was 0.58 eV off on average (28% of the gap). That failed our check, as it did no better between like cases than predicting no change. On Si its +1/0 levels were on average 0.31 eV too low (28%), and its 0/−1 levels 0.13 eV too high (12%). On SiC those of a C adatom over a second-layer C, which may not be the measured centre, were 2.01 eV too high (62%). Against 46 measured levels of main-group defects in bulk crystals, placed in the middle of such stacks' channels, HSE06 gave a value for 43, and was 0.13 eV off on average (7% of the gap). That missed our marks, but beat predicting no change between like cases. Against 24 measured levels of transition metals placed likewise, HSE06 was 0.18 eV off on average (13% of the gap). That passed our check. Against 9 measured levels in insulators, which are less surely assigned, HSE06 gave a value for 7, and was 0.54 eV off on average (8% of the insulator's calculated gap), mostly too low. That missed our marks, but beat predicting no change between like cases. Against 36 measured valence offsets at insulators, HSE06 was 0.73 eV off on average (36% of their size), mostly too low. That missed our marks, but beat predicting no change between like cases. HSE06's isotropic hyperfine couplings were a median of 22% from 9 measured ones. That missed our marks, but beat predicting no change between like cases."}, {"for": ["50%: a vacancy of O, with amorphous InGaZnO₄"], "about": "Plane-wave PAW DFT, with waves that fade out about a cutoff of 510 eV and end at 561, the one k-point (¼, ¼, ¼) and 0.01 eV of Gaussian smearing. The meta-GGA r²SCAN and the screened hybrid HSE06 each relaxed all the atoms, at a fixed lattice. The learned potential PET-MAD proposed the forms. Each defect is in its lowest held charge, and a group such as OH is whole unless a note says otherwise. A layer's band edges are calculated apart, in the same functional on a k-mesh, and lined up by the potential at its inner atoms. They are the bulk material's, and lack a thin layer's confinement, though a monolayer's are those of the lone sheet. A crystal's have r²SCAN's shift from spin–orbit coupling, which nothing else has, and a glass's lie in the tails of its bands. Against 10 measured activation energies of H₂'s reaction with dangling bonds and of the H's loss, with zero-point terms, HSE06 was 0.35 eV off on average (16% of their size). That missed our marks, but beat predicting no change between like cases. The others' mean misses were: HISS 0.36 eV (17%), r²SCAN 0.39 eV (18%). At the Si and Ge of a channel, its barriers counted from H₂ in the gas were on average 0.33 eV too low (21%), and its energies to free an H atom 0.48 eV too high (18%). Some of the measured barriers count from H₂ dissolved in the oxide, which could move that first error by 0.1 eV (6%) either way. Those are all in Si, SiGe, SiC or SiO₂, and no other material's, passivant's or step's energy was checked. r²SCAN's anharmonic X–H stretches were on average 2.6% from 12 measured ones, some of them on free surfaces. That failed our check, as it did no better between like cases than predicting no change. Against 10 measured levels of dangling bonds at Si and SiC under SiO₂, HSE06 was 0.58 eV off on average (28% of the gap). That failed our check, as it did no better between like cases than predicting no change. On Si its +1/0 levels were on average 0.31 eV too low (28%), and its 0/−1 levels 0.13 eV too high (12%). On SiC those of a C adatom over a second-layer C, which may not be the measured centre, were 2.01 eV too high (62%). Against 46 measured levels of main-group defects in bulk crystals, placed in the middle of such stacks' channels, HSE06 gave a value for 43, and was 0.13 eV off on average (7% of the gap). That missed our marks, but beat predicting no change between like cases. Against 24 measured levels of transition metals placed likewise, HSE06 was 0.18 eV off on average (13% of the gap). That passed our check. Against 9 measured levels in insulators, which are less surely assigned, HSE06 gave a value for 7, and was 0.54 eV off on average (8% of the insulator's calculated gap), mostly too low. That missed our marks, but beat predicting no change between like cases. Against 36 measured valence offsets at insulators, HSE06 was 0.73 eV off on average (36% of their size), mostly too low. That missed our marks, but beat predicting no change between like cases. HSE06's isotropic hyperfine couplings were a median of 22% from 9 measured ones. That missed our marks, but beat predicting no change between like cases. For amorphous Al₂O₃ on amorphous InGaZnO₄, the HSE06 barrier for holes from amorphous InGaZnO₄ into amorphous Al₂O₃, as a mean over its interfaces, is 1.21 eV (127%) under one laboratory's measurement, and has the opposite sign, so which side's band edge is the higher is probably wrong here."}], "members": [{"member": "25%: a vacancy of O, with amorphous InGa₃Zn₂O₈", "note": "In HSE06 these two charges are never the lowest together. In HSE06's charge +5 the passivant has left the vacancy's neighbours, and bonds only to O109 and O208. That charge's energies and levels are those of the open vacancy with the passivant beside it. In HSE06's charge +4 the passivant has left the vacancy's neighbours, and bonds only to O208 and O256. That charge's energies and levels are those of the open vacancy with the passivant beside it. With the passivant: In HSE06 the search found a lower electronic state for charge +3, whose energy is given without a relaxation of its own. With the passivant: In HSE06 these atoms have left their sites in the clean stack, by up to 2.8 Å: in charge +5 and +4, O208 and O236; in charge +3, Ga32, O236 and O256; in charge +2, O256. The energies and levels of such a charge include that rearrangement. With the passivant: In charge +3 the atoms ended in different forms in HSE06 and r²SCAN, so part of their difference is one of structure. With the passivant: In HSE06's charge +5, +4 and +3 the stack has rebonded well beyond the defect, and an atom over 5 Å away has moved by over 1 Å. Its energy and levels include that rearrangement. With the passivant: In HSE06 the far atoms' potential fits the model of charge +5 poorly, so its correction is less sure.", "HSE06": 1.37, "HISS": 2.02, "TASK": 0.43, "r²SCAN": 0.44}, {"member": "50%: a vacancy of O, with amorphous InGaZnO₄", "note": "In HSE06 these two charges are never the lowest together. In HSE06's charge +5 the passivant has left the vacancy's neighbours, and bonds only to O257 and O256. That charge's energies and levels are those of the open vacancy with the passivant beside it. In HSE06's charge +4 the passivant has left the vacancy's neighbours, and bonds only to O257 and O256. That charge's energies and levels are those of the open vacancy with the passivant beside it. With the passivant: In HSE06 these atoms have left their sites in the clean stack, by up to 1.9 Å: in charge +5 and +4, O236; in charge +3 and +2, N271. The energies and levels of such a charge include that rearrangement. With the passivant: In HSE06's charge +5 and +4 the stack has rebonded well beyond the defect, and an atom over 5 Å away has moved by over 1 Å. Its energy and levels include that rearrangement. With the passivant: In HSE06 the far atoms' potential fits the model of charge +5 and +4 poorly, so its correction is less sure.", "HSE06": 0.51, "HISS": 1.17, "TASK": -0.97, "r²SCAN": -0.53}, {"member": "75%: a vacancy of O, with amorphous In₃GaZn₂O₈", "note": "In HSE06 these two charges are never the lowest together. In HSE06's charge +5 the passivant has left the vacancy's neighbours, and bonds only to O256 and O121. The vacancy has itself moved or spread, so that charge's energies and levels include a rearrangement, which the bare defect's may lack. In HSE06's charge +4 the passivated vacancy has moved or spread, by the test that the bare one has. Such a charge's energies and levels include that rearrangement. Bare: In charge +2 the atoms ended in different forms in HSE06 and r²SCAN, so part of their difference is one of structure. With the passivant: In HSE06 these atoms have left their sites in the clean stack, by up to 2.6 Å: in charge +5, O256; in charge +4, O121 and O256; in charge +3 and +2, O121. The energies and levels of such a charge include that rearrangement. With the passivant: In charge +2 the atoms ended in different forms in HSE06 and r²SCAN, so part of their difference is one of structure. With the passivant: In HSE06's charge +5 and +4 the stack has rebonded well beyond the defect, and an atom over 5 Å away has moved by over 1 Å. Its energy and levels include that rearrangement. With the passivant: In HSE06 the far atoms' potential fits the model of charge +5 poorly, so its correction is less sure.", "HSE06": 1.15, "HISS": 1.71, "TASK": 0.13, "r²SCAN": 0.26}], "agreement": {"margin": 0.05, "HISS against HSE06": {"on_each_member's_sign": {"agree": 3, "disagree": 0}, "on_each_pair's_order": {"agree": 3, "disagree": 0}, "mean_difference": 0.623, "mean_absolute_difference_as_percent_of_the_mean_size": 61.7, "mean_absolute_difference_in_changes_between_members_as_percent_of_their_mean_size": 11.6}, "TASK against HSE06": {"on_each_member's_sign": {"agree": 2, "disagree": 1}, "on_each_pair's_order": {"agree": 3, "disagree": 0}, "mean_difference": -1.15, "mean_absolute_difference_as_percent_of_the_mean_size": 113.5, "mean_absolute_difference_in_changes_between_members_as_percent_of_their_mean_size": 62.8}, "r²SCAN against HSE06": {"on_each_member's_sign": {"agree": 2, "disagree": 1}, "on_each_pair's_order": {"agree": 3, "disagree": 0}, "mean_difference": -0.953, "mean_absolute_difference_as_percent_of_the_mean_size": 94.4, "mean_absolute_difference_in_changes_between_members_as_percent_of_their_mean_size": 17.4}}}, {"quantity": "the level +1/0 with the passivant, in eV over the valence edge of the material that each member names", "methods_and_checks": [{"for": ["25%: a vacancy of O, with amorphous InGa₃Zn₂O₈", "75%: a vacancy of O, with amorphous In₃GaZn₂O₈"], "about": "Plane-wave PAW DFT, with waves that fade out about a cutoff of 510 eV and end at 561, the one k-point (¼, ¼, ¼) and 0.01 eV of Gaussian smearing. The meta-GGA r²SCAN and the screened hybrid HSE06 each relaxed all the atoms, at a fixed lattice. The learned potential PET-MAD proposed the forms. Each defect is in its lowest held charge, and a group such as OH is whole unless a note says otherwise. A layer's band edges are calculated apart, in the same functional on a k-mesh, and lined up by the potential at its inner atoms. They are the bulk material's, and lack a thin layer's confinement, though a monolayer's are those of the lone sheet. A crystal's have r²SCAN's shift from spin–orbit coupling, which nothing else has, and a glass's lie in the tails of its bands. Against 10 measured activation energies of H₂'s reaction with dangling bonds and of the H's loss, with zero-point terms, HSE06 was 0.35 eV off on average (16% of their size). That missed our marks, but beat predicting no change between like cases. The others' mean misses were: HISS 0.36 eV (17%), r²SCAN 0.39 eV (18%). At the Si and Ge of a channel, its barriers counted from H₂ in the gas were on average 0.33 eV too low (21%), and its energies to free an H atom 0.48 eV too high (18%). Some of the measured barriers count from H₂ dissolved in the oxide, which could move that first error by 0.1 eV (6%) either way. Those are all in Si, SiGe, SiC or SiO₂, and no other material's, passivant's or step's energy was checked. r²SCAN's anharmonic X–H stretches were on average 2.6% from 12 measured ones, some of them on free surfaces. That failed our check, as it did no better between like cases than predicting no change. Against 10 measured levels of dangling bonds at Si and SiC under SiO₂, HSE06 was 0.58 eV off on average (28% of the gap). That failed our check, as it did no better between like cases than predicting no change. On Si its +1/0 levels were on average 0.31 eV too low (28%), and its 0/−1 levels 0.13 eV too high (12%). On SiC those of a C adatom over a second-layer C, which may not be the measured centre, were 2.01 eV too high (62%). Against 46 measured levels of main-group defects in bulk crystals, placed in the middle of such stacks' channels, HSE06 gave a value for 43, and was 0.13 eV off on average (7% of the gap). That missed our marks, but beat predicting no change between like cases. Against 24 measured levels of transition metals placed likewise, HSE06 was 0.18 eV off on average (13% of the gap). That passed our check. Against 9 measured levels in insulators, which are less surely assigned, HSE06 gave a value for 7, and was 0.54 eV off on average (8% of the insulator's calculated gap), mostly too low. That missed our marks, but beat predicting no change between like cases. Against 36 measured valence offsets at insulators, HSE06 was 0.73 eV off on average (36% of their size), mostly too low. That missed our marks, but beat predicting no change between like cases. HSE06's isotropic hyperfine couplings were a median of 22% from 9 measured ones. That missed our marks, but beat predicting no change between like cases."}, {"for": ["50%: a vacancy of O, with amorphous InGaZnO₄"], "about": "Plane-wave PAW DFT, with waves that fade out about a cutoff of 510 eV and end at 561, the one k-point (¼, ¼, ¼) and 0.01 eV of Gaussian smearing. The meta-GGA r²SCAN and the screened hybrid HSE06 each relaxed all the atoms, at a fixed lattice. The learned potential PET-MAD proposed the forms. Each defect is in its lowest held charge, and a group such as OH is whole unless a note says otherwise. A layer's band edges are calculated apart, in the same functional on a k-mesh, and lined up by the potential at its inner atoms. They are the bulk material's, and lack a thin layer's confinement, though a monolayer's are those of the lone sheet. A crystal's have r²SCAN's shift from spin–orbit coupling, which nothing else has, and a glass's lie in the tails of its bands. Against 10 measured activation energies of H₂'s reaction with dangling bonds and of the H's loss, with zero-point terms, HSE06 was 0.35 eV off on average (16% of their size). That missed our marks, but beat predicting no change between like cases. The others' mean misses were: HISS 0.36 eV (17%), r²SCAN 0.39 eV (18%). At the Si and Ge of a channel, its barriers counted from H₂ in the gas were on average 0.33 eV too low (21%), and its energies to free an H atom 0.48 eV too high (18%). Some of the measured barriers count from H₂ dissolved in the oxide, which could move that first error by 0.1 eV (6%) either way. Those are all in Si, SiGe, SiC or SiO₂, and no other material's, passivant's or step's energy was checked. r²SCAN's anharmonic X–H stretches were on average 2.6% from 12 measured ones, some of them on free surfaces. That failed our check, as it did no better between like cases than predicting no change. Against 10 measured levels of dangling bonds at Si and SiC under SiO₂, HSE06 was 0.58 eV off on average (28% of the gap). That failed our check, as it did no better between like cases than predicting no change. On Si its +1/0 levels were on average 0.31 eV too low (28%), and its 0/−1 levels 0.13 eV too high (12%). On SiC those of a C adatom over a second-layer C, which may not be the measured centre, were 2.01 eV too high (62%). Against 46 measured levels of main-group defects in bulk crystals, placed in the middle of such stacks' channels, HSE06 gave a value for 43, and was 0.13 eV off on average (7% of the gap). That missed our marks, but beat predicting no change between like cases. Against 24 measured levels of transition metals placed likewise, HSE06 was 0.18 eV off on average (13% of the gap). That passed our check. Against 9 measured levels in insulators, which are less surely assigned, HSE06 gave a value for 7, and was 0.54 eV off on average (8% of the insulator's calculated gap), mostly too low. That missed our marks, but beat predicting no change between like cases. Against 36 measured valence offsets at insulators, HSE06 was 0.73 eV off on average (36% of their size), mostly too low. That missed our marks, but beat predicting no change between like cases. HSE06's isotropic hyperfine couplings were a median of 22% from 9 measured ones. That missed our marks, but beat predicting no change between like cases. For amorphous Al₂O₃ on amorphous InGaZnO₄, the HSE06 barrier for holes from amorphous InGaZnO₄ into amorphous Al₂O₃, as a mean over its interfaces, is 1.21 eV (127%) under one laboratory's measurement, and has the opposite sign, so which side's band edge is the higher is probably wrong here."}], "members": [{"member": "25%: a vacancy of O, with amorphous InGa₃Zn₂O₈", "note": "In HSE06's charge +5 the passivant has left the vacancy's neighbours, and bonds only to O109 and O208. That charge's energies and levels are those of the open vacancy with the passivant beside it. In HSE06's charge +4 the passivant has left the vacancy's neighbours, and bonds only to O208 and O256. That charge's energies and levels are those of the open vacancy with the passivant beside it. With the passivant: In HSE06 the search found a lower electronic state for charge +3, whose energy is given without a relaxation of its own. With the passivant: In HSE06 these atoms have left their sites in the clean stack, by up to 2.8 Å: in charge +5 and +4, O208 and O236; in charge +3, Ga32, O236 and O256; in charge +2, O256. The energies and levels of such a charge include that rearrangement. With the passivant: In charge +3 the atoms ended in different forms in HSE06 and r²SCAN, so part of their difference is one of structure. With the passivant: In HSE06's charge +5, +4 and +3 the stack has rebonded well beyond the defect, and an atom over 5 Å away has moved by over 1 Å. Its energy and levels include that rearrangement. With the passivant: In HSE06 the far atoms' potential fits the model of charge +5 poorly, so its correction is less sure.", "HSE06": 2.34, "HISS": 2.85, "TASK": 1.15, "r²SCAN": 1.24}, {"member": "50%: a vacancy of O, with amorphous InGaZnO₄", "note": "In HSE06's charge +5 the passivant has left the vacancy's neighbours, and bonds only to O257 and O256. That charge's energies and levels are those of the open vacancy with the passivant beside it. In HSE06's charge +4 the passivant has left the vacancy's neighbours, and bonds only to O257 and O256. That charge's energies and levels are those of the open vacancy with the passivant beside it. With the passivant: In HSE06 these atoms have left their sites in the clean stack, by up to 1.9 Å: in charge +5 and +4, O236; in charge +3 and +2, N271. The energies and levels of such a charge include that rearrangement. With the passivant: In HSE06's charge +5 and +4 the stack has rebonded well beyond the defect, and an atom over 5 Å away has moved by over 1 Å. Its energy and levels include that rearrangement. With the passivant: In HSE06 the far atoms' potential fits the model of charge +5 and +4 poorly, so its correction is less sure.", "HSE06": 2.06, "HISS": 2.48, "TASK": 0.85, "r²SCAN": 0.96}, {"member": "75%: a vacancy of O, with amorphous In₃GaZn₂O₈", "note": "In HSE06's charge +5 the passivant has left the vacancy's neighbours, and bonds only to O256 and O121. The vacancy has itself moved or spread, so that charge's energies and levels include a rearrangement, which the bare defect's may lack. In HSE06's charge +4 the passivated vacancy has moved or spread, by the test that the bare one has. Such a charge's energies and levels include that rearrangement. Bare: In charge +2 the atoms ended in different forms in HSE06 and r²SCAN, so part of their difference is one of structure. With the passivant: In HSE06 these atoms have left their sites in the clean stack, by up to 2.6 Å: in charge +5, O256; in charge +4, O121 and O256; in charge +3 and +2, O121. The energies and levels of such a charge include that rearrangement. With the passivant: In charge +2 the atoms ended in different forms in HSE06 and r²SCAN, so part of their difference is one of structure. With the passivant: In HSE06's charge +5 and +4 the stack has rebonded well beyond the defect, and an atom over 5 Å away has moved by over 1 Å. Its energy and levels include that rearrangement. With the passivant: In HSE06 the far atoms' potential fits the model of charge +5 poorly, so its correction is less sure.", "HSE06": 1.62, "HISS": 2.01, "TASK": 0.44, "r²SCAN": 0.56}], "agreement": {"margin": 0.05, "HISS against HSE06": {"on_each_member's_sign": {"agree": 3, "disagree": 0}, "on_each_pair's_order": {"agree": 3, "disagree": 0}, "mean_difference": 0.44, "mean_absolute_difference_as_percent_of_the_mean_size": 21.9, "mean_absolute_difference_in_changes_between_members_as_percent_of_their_mean_size": 16.7}, "TASK against HSE06": {"on_each_member's_sign": {"agree": 3, "disagree": 0}, "on_each_pair's_order": {"agree": 3, "disagree": 0}, "mean_difference": -1.19, "mean_absolute_difference_as_percent_of_the_mean_size": 59.5, "mean_absolute_difference_in_changes_between_members_as_percent_of_their_mean_size": 4.2}, "r²SCAN against HSE06": {"on_each_member's_sign": {"agree": 3, "disagree": 0}, "on_each_pair's_order": {"agree": 3, "disagree": 0}, "mean_difference": -1.09, "mean_absolute_difference_as_percent_of_the_mean_size": 54.2, "mean_absolute_difference_in_changes_between_members_as_percent_of_their_mean_size": 5.6}}}, {"quantity": "the level 0/−1 with the passivant, in eV over the valence edge of the material that each member names", "methods_and_checks": [{"for": ["25%: a vacancy of O, with amorphous InGa₃Zn₂O₈", "75%: a vacancy of O, with amorphous In₃GaZn₂O₈"], "about": "Plane-wave PAW DFT, with waves that fade out about a cutoff of 510 eV and end at 561, the one k-point (¼, ¼, ¼) and 0.01 eV of Gaussian smearing. The meta-GGA r²SCAN and the screened hybrid HSE06 each relaxed all the atoms, at a fixed lattice. The learned potential PET-MAD proposed the forms. Each defect is in its lowest held charge, and a group such as OH is whole unless a note says otherwise. A layer's band edges are calculated apart, in the same functional on a k-mesh, and lined up by the potential at its inner atoms. They are the bulk material's, and lack a thin layer's confinement, though a monolayer's are those of the lone sheet. A crystal's have r²SCAN's shift from spin–orbit coupling, which nothing else has, and a glass's lie in the tails of its bands. Against 10 measured activation energies of H₂'s reaction with dangling bonds and of the H's loss, with zero-point terms, HSE06 was 0.35 eV off on average (16% of their size). That missed our marks, but beat predicting no change between like cases. The others' mean misses were: HISS 0.36 eV (17%), r²SCAN 0.39 eV (18%). At the Si and Ge of a channel, its barriers counted from H₂ in the gas were on average 0.33 eV too low (21%), and its energies to free an H atom 0.48 eV too high (18%). Some of the measured barriers count from H₂ dissolved in the oxide, which could move that first error by 0.1 eV (6%) either way. Those are all in Si, SiGe, SiC or SiO₂, and no other material's, passivant's or step's energy was checked. r²SCAN's anharmonic X–H stretches were on average 2.6% from 12 measured ones, some of them on free surfaces. That failed our check, as it did no better between like cases than predicting no change. Against 10 measured levels of dangling bonds at Si and SiC under SiO₂, HSE06 was 0.58 eV off on average (28% of the gap). That failed our check, as it did no better between like cases than predicting no change. On Si its +1/0 levels were on average 0.31 eV too low (28%), and its 0/−1 levels 0.13 eV too high (12%). On SiC those of a C adatom over a second-layer C, which may not be the measured centre, were 2.01 eV too high (62%). Against 46 measured levels of main-group defects in bulk crystals, placed in the middle of such stacks' channels, HSE06 gave a value for 43, and was 0.13 eV off on average (7% of the gap). That missed our marks, but beat predicting no change between like cases. Against 24 measured levels of transition metals placed likewise, HSE06 was 0.18 eV off on average (13% of the gap). That passed our check. Against 9 measured levels in insulators, which are less surely assigned, HSE06 gave a value for 7, and was 0.54 eV off on average (8% of the insulator's calculated gap), mostly too low. That missed our marks, but beat predicting no change between like cases. Against 36 measured valence offsets at insulators, HSE06 was 0.73 eV off on average (36% of their size), mostly too low. That missed our marks, but beat predicting no change between like cases. HSE06's isotropic hyperfine couplings were a median of 22% from 9 measured ones. That missed our marks, but beat predicting no change between like cases."}, {"for": ["50%: a vacancy of O, with amorphous InGaZnO₄"], "about": "Plane-wave PAW DFT, with waves that fade out about a cutoff of 510 eV and end at 561, the one k-point (¼, ¼, ¼) and 0.01 eV of Gaussian smearing. The meta-GGA r²SCAN and the screened hybrid HSE06 each relaxed all the atoms, at a fixed lattice. The learned potential PET-MAD proposed the forms. Each defect is in its lowest held charge, and a group such as OH is whole unless a note says otherwise. A layer's band edges are calculated apart, in the same functional on a k-mesh, and lined up by the potential at its inner atoms. They are the bulk material's, and lack a thin layer's confinement, though a monolayer's are those of the lone sheet. A crystal's have r²SCAN's shift from spin–orbit coupling, which nothing else has, and a glass's lie in the tails of its bands. Against 10 measured activation energies of H₂'s reaction with dangling bonds and of the H's loss, with zero-point terms, HSE06 was 0.35 eV off on average (16% of their size). That missed our marks, but beat predicting no change between like cases. The others' mean misses were: HISS 0.36 eV (17%), r²SCAN 0.39 eV (18%). At the Si and Ge of a channel, its barriers counted from H₂ in the gas were on average 0.33 eV too low (21%), and its energies to free an H atom 0.48 eV too high (18%). Some of the measured barriers count from H₂ dissolved in the oxide, which could move that first error by 0.1 eV (6%) either way. Those are all in Si, SiGe, SiC or SiO₂, and no other material's, passivant's or step's energy was checked. r²SCAN's anharmonic X–H stretches were on average 2.6% from 12 measured ones, some of them on free surfaces. That failed our check, as it did no better between like cases than predicting no change. Against 10 measured levels of dangling bonds at Si and SiC under SiO₂, HSE06 was 0.58 eV off on average (28% of the gap). That failed our check, as it did no better between like cases than predicting no change. On Si its +1/0 levels were on average 0.31 eV too low (28%), and its 0/−1 levels 0.13 eV too high (12%). On SiC those of a C adatom over a second-layer C, which may not be the measured centre, were 2.01 eV too high (62%). Against 46 measured levels of main-group defects in bulk crystals, placed in the middle of such stacks' channels, HSE06 gave a value for 43, and was 0.13 eV off on average (7% of the gap). That missed our marks, but beat predicting no change between like cases. Against 24 measured levels of transition metals placed likewise, HSE06 was 0.18 eV off on average (13% of the gap). That passed our check. Against 9 measured levels in insulators, which are less surely assigned, HSE06 gave a value for 7, and was 0.54 eV off on average (8% of the insulator's calculated gap), mostly too low. That missed our marks, but beat predicting no change between like cases. Against 36 measured valence offsets at insulators, HSE06 was 0.73 eV off on average (36% of their size), mostly too low. That missed our marks, but beat predicting no change between like cases. HSE06's isotropic hyperfine couplings were a median of 22% from 9 measured ones. That missed our marks, but beat predicting no change between like cases. For amorphous Al₂O₃ on amorphous InGaZnO₄, the HSE06 barrier for holes from amorphous InGaZnO₄ into amorphous Al₂O₃, as a mean over its interfaces, is 1.21 eV (127%) under one laboratory's measurement, and has the opposite sign, so which side's band edge is the higher is probably wrong here."}], "members": [{"member": "25%: a vacancy of O, with amorphous InGa₃Zn₂O₈", "note": "In HSE06's charge +5 the passivant has left the vacancy's neighbours, and bonds only to O109 and O208. That charge's energies and levels are those of the open vacancy with the passivant beside it. In HSE06's charge +4 the passivant has left the vacancy's neighbours, and bonds only to O208 and O256. That charge's energies and levels are those of the open vacancy with the passivant beside it. With the passivant: In HSE06 the search found a lower electronic state for charge +3, whose energy is given without a relaxation of its own. With the passivant: In HSE06 these atoms have left their sites in the clean stack, by up to 2.8 Å: in charge +5 and +4, O208 and O236; in charge +3, Ga32, O236 and O256; in charge +2, O256. The energies and levels of such a charge include that rearrangement. With the passivant: In charge +3 the atoms ended in different forms in HSE06 and r²SCAN, so part of their difference is one of structure. With the passivant: In HSE06's charge +5, +4 and +3 the stack has rebonded well beyond the defect, and an atom over 5 Å away has moved by over 1 Å. Its energy and levels include that rearrangement. With the passivant: In HSE06 the far atoms' potential fits the model of charge +5 poorly, so its correction is less sure.", "HSE06": 2.34, "HISS": 3.02, "TASK": 1.49, "r²SCAN": 1.52}, {"member": "50%: a vacancy of O, with amorphous InGaZnO₄", "note": "In HSE06's charge +5 the passivant has left the vacancy's neighbours, and bonds only to O257 and O256. That charge's energies and levels are those of the open vacancy with the passivant beside it. In HSE06's charge +4 the passivant has left the vacancy's neighbours, and bonds only to O257 and O256. That charge's energies and levels are those of the open vacancy with the passivant beside it. With the passivant: In HSE06 these atoms have left their sites in the clean stack, by up to 1.9 Å: in charge +5 and +4, O236; in charge +3 and +2, N271. The energies and levels of such a charge include that rearrangement. With the passivant: In HSE06's charge +5 and +4 the stack has rebonded well beyond the defect, and an atom over 5 Å away has moved by over 1 Å. Its energy and levels include that rearrangement. With the passivant: In HSE06 the far atoms' potential fits the model of charge +5 and +4 poorly, so its correction is less sure.", "HSE06": 2.33, "HISS": 2.97, "TASK": 1.69, "r²SCAN": 1.6}, {"member": "75%: a vacancy of O, with amorphous In₃GaZn₂O₈", "note": "In HSE06's charge +5 the passivant has left the vacancy's neighbours, and bonds only to O256 and O121. The vacancy has itself moved or spread, so that charge's energies and levels include a rearrangement, which the bare defect's may lack. In HSE06's charge +4 the passivated vacancy has moved or spread, by the test that the bare one has. Such a charge's energies and levels include that rearrangement. Bare: In charge +2 the atoms ended in different forms in HSE06 and r²SCAN, so part of their difference is one of structure. With the passivant: In HSE06 these atoms have left their sites in the clean stack, by up to 2.6 Å: in charge +5, O256; in charge +4, O121 and O256; in charge +3 and +2, O121. The energies and levels of such a charge include that rearrangement. With the passivant: In charge +2 the atoms ended in different forms in HSE06 and r²SCAN, so part of their difference is one of structure. With the passivant: In HSE06's charge +5 and +4 the stack has rebonded well beyond the defect, and an atom over 5 Å away has moved by over 1 Å. Its energy and levels include that rearrangement. With the passivant: In HSE06 the far atoms' potential fits the model of charge +5 poorly, so its correction is less sure.", "HSE06": 1.77, "HISS": 2.38, "TASK": 1.06, "r²SCAN": 1.03}], "agreement": {"margin": 0.05, "HISS against HSE06": {"on_each_member's_sign": {"agree": 3, "disagree": 0}, "on_each_pair's_order": {"agree": 2, "disagree": 0, "too_close_to_tell": 1}, "mean_difference": 0.643, "mean_absolute_difference_as_percent_of_the_mean_size": 30.0, "mean_absolute_difference_in_changes_between_members_as_percent_of_their_mean_size": 12.3}, "TASK against HSE06": {"on_each_member's_sign": {"agree": 3, "disagree": 0}, "on_each_pair's_order": {"agree": 2, "disagree": 0, "too_close_to_tell": 1}, "mean_difference": -0.733, "mean_absolute_difference_as_percent_of_the_mean_size": 34.2, "mean_absolute_difference_in_changes_between_members_as_percent_of_their_mean_size": 36.8}, "r²SCAN against HSE06": {"on_each_member's_sign": {"agree": 3, "disagree": 0}, "on_each_pair's_order": {"agree": 2, "disagree": 0, "too_close_to_tell": 1}, "mean_difference": -0.763, "mean_absolute_difference_as_percent_of_the_mean_size": 35.6, "mean_absolute_difference_in_changes_between_members_as_percent_of_their_mean_size": 15.8}}}]}